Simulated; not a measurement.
{"formula": "CdIn2Te4", "space_group": "I-4", "property": "Pockels effect", "method": {"name": "r²SCAN perturbation theory for χ⁽²⁾, the Raman tensors and the Born charges, and r²SCAN+rVV10 finite displacements for the vibrations at Γ, in a clamped cell at 0 K and at low optical frequency", "program": "The DFT code, with our own scripts for combining those by Veithen, Gonze and Ghosez's formula", "known_error": "In our tests on three crystals whose gaps in r²SCAN are under 1.5 eV, CdSe's r was 0.9 times the measured one, GaAs's 1.4 times, and CuCl's had the wrong sign."}, "notes": ["r is in Voigt's notation, with x, y and z along a, b and c. Symmetry gives the entries that aren't listed, and all change sign in the inverted crystal.", "Each largest value is over all polarisations of the light and directions of the field. The field's sense, which isn't given, is the one that makes r positive, and its parts' signs follow that.", "A field E changes the refractive index n by −n³rE/2.", "The values leave out spin–orbit coupling.", "The remaining notes are on the crystal's structure and ground state.", "The gap in r²SCAN+rVV10 is typically 20 to 30% too narrow, by our tests.", "With spin–orbit coupling a gap in r²SCAN+rVV10 is usually too narrow, so it needn't be nearer the real one than the gap without."], "values": {"largest_r_pm_per_V": 6.99, "largest_n3r_pm_per_V": 172, "largest_n3r_over_the_permittivity_along_the_field_pm_per_V": 15.0, "of_the_largest_r": {"light_polarised": "at θ = 53° from z and φ = −40° from x", "field": "at θ = 57° from z and φ = −39° from x", "electrons_part_pm_per_V": 6.14, "ions_part_pm_per_V": 0.85, "clamped_permittivity_along_the_field": 11.4, "vibrations_that_give_most": [{"frequency_cm-1": 46, "part_pm_per_V": 0.59, "kinetic_energy": "54% on Te, 24% on Cd and 22% on In"}, {"frequency_cm-1": 75, "part_pm_per_V": 0.38, "kinetic_energy": "59% on Te and 41% on In"}, {"frequency_cm-1": 161, "part_pm_per_V": -0.36, "kinetic_energy": "54% on In and 46% on Te"}]}, "r_pm_per_V": {"r41": -6.03, "r63": -5.73, "r51": 1.22, "r13": 1.05}, "electrons_parts_pm_per_V": {"r41": -5.24, "r63": -5.26, "r51": 0.9, "r13": 0.9}, "ions_parts_pm_per_V": {"r41": -0.79, "r63": -0.48, "r51": 0.32, "r13": 0.15}, "refractive_indices_for_light_polarised": {"across c": 2.906, "along c": 2.91}}, "structure": {"cell": {"a": 6.292, "c": 12.475}, "sites": [["Cd", "2a", 0, 0, 0], ["In", "2b", 0, 0, 0.5], ["In", "2c", 0, 0.5, 0.25], ["Te", "8g", 0.2236, 0.2721, 0.6376]], "relaxed_in": "r²SCAN+rVV10", "starting_structure": "a measured one from the Crystallography Open Database"}, "ground_state": {"method": "r²SCAN+rVV10", "program": "dft", "energy_above_hull_meV_per_atom": 0, "magnetic_order": "none"}, "notes_on_the_results": {"notes": ["The electrons' response keeps r²SCAN's own gap, which is about 1.4 eV on its k-mesh, though a mesh can miss the band edges. The cell is clamped, as above its acoustic resonances, so the part that a piezoelectric strain adds is left out.", "The product n³r is largest for about the same light and field as r.", "The ratio of n³r to the clamped permittivity along the field is largest for about the same light and field as r."]}, "run_times": {"this_property": ["r²SCAN DFPT Raman tensors and χ⁽²⁾ with their ground state (7 atoms, 4×4×4 k-mesh, 8×8×8 k-mesh for the density and further k-points of its own for the field's response): 11 min on 16 vCPUs (AMD EPYC).", "r²SCAN+rVV10 finite-difference Γ-point phonons with their ground state (7 atoms, 5×5×5 k-mesh): 2.1 min on 4 vCPUs (AMD EPYC 9R45).", "r²SCAN DFPT permittivity and Born charges with their ground state (7 atoms, 5×5×5 k-mesh, 9×9×9 k-mesh for the density and further k-points of its own for the field's response): 2.1 min on 16 vCPUs (Intel Xeon).", "Together these used 3.6 vCPU-hours."]}}